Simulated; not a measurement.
{"formula": "Sr2P7I", "space_group": "P2_13", "property": "Bader charges", "method": {"name": "r²SCAN+rVV10, with Bader's analysis of the density", "program": "our DFT code", "known_error": "In our tests on over 100 crystals, our DFT code's and VASP's mean charges of an element differed by 0.01 e in the median, and by about 0.3 e at most, in perchlorates, where our DFT code's match a calculation with all the electrons."}, "notes": ["Sites are numbered by element in the order of the structure's list, and are given only where an element's atoms differ by 0.05 e or more.", "A Bader charge is not an oxidation state: in a salt it's usually smaller, and in an alloy it also counts how the atoms share the space.", "Our own script averages the atoms' charges, and gives any maximum of the density on a bond between two like atoms of a non-metal or metalloid to those atoms.", "The values leave out spin–orbit coupling.", "The remaining notes are on the crystal's structure and ground state.", "The gap in r²SCAN+rVV10 is typically 20 to 30% too narrow, by our tests."], "caution": "The crystal's structure or ground state is in some doubt; see the notes after the results.", "values": {"mean_charges_e": {"Sr": 1.52, "P": -0.33, "I": -0.72}, "charges_of_unlike_sites_e": {"Sr1": 1.57, "Sr2": 1.48, "P1": -0.16, "P2": -0.2, "P3": -0.52}, "mean_basin_volumes_Å3": {"Sr": 19.4, "P": 23.4, "I": 43.5}}, "structure": {"cell": {"a": 9.95}, "sites": [["Sr", "4a", 0.0982, 0.0982, 0.0982], ["Sr", "4a", 0.8454, 0.8454, 0.8454], ["P", "4a", 0.2796, 0.2796, 0.2796], ["P", "12b", 0.0294, 0.6433, 0.0424], ["P", "12b", 0.0363, 0.6431, 0.6894], ["I", "4a", 0.6508, 0.6508, 0.6508]], "relaxed_in": "r²SCAN+rVV10", "starting_structure": "a calculated one from the Materials Project"}, "ground_state": {"method": "r²SCAN+rVV10", "program": "our DFT code", "energy_above_hull_meV_per_atom": 0, "magnetic_order": "none"}, "notes_on_the_results": {"notes": ["The remaining notes are on the crystal's structure and ground state.", "Learned potentials relaxed some other structures of this formula and put them higher, and DFT didn't calculate them, so one may still be lower."]}, "run_times": {"this_property": ["Our DFT code, r²SCAN+rVV10 single point with Bader charges (40 atoms, 54 k-points): 39 s on 16 vCPUs (AMD EPYC)."]}}